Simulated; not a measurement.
{"formula": "K2PbZn2S4", "space_group": "C2/m", "property": "Bader charges", "method": {"name": "r²SCAN+rVV10, with Bader's analysis of the density", "program": "our DFT code", "known_error": "In our tests on over 100 crystals, our DFT code's and VASP's mean charges of an element differed by 0.01 e in the median, and by about 0.3 e at most, in perchlorates, where our DFT code's match a calculation with all the electrons."}, "notes": ["A Bader charge is not an oxidation state: in a salt it's usually smaller, and in an alloy it also counts how the atoms share the space.", "Our own script averages the atoms' charges, and gives any maximum of the density on a bond between two like atoms of a non-metal or metalloid to those atoms.", "The values leave out spin–orbit coupling.", "The remaining notes are on the crystal's structure and ground state.", "Without spin–orbit coupling, the gap in r²SCAN+rVV10 of a compound of Pb, Bi or Po can be far wider than the real one, as it is in PbTe and Bi₂Te₃.", "With spin–orbit coupling a gap in r²SCAN+rVV10 is usually too narrow, so it needn't be nearer the real one than the gap without."], "structure": {"cell": {"a": 15.568, "b": 3.975, "c": 7.662, "beta": 111.69}, "sites": [["K", "4i", 0.124, 0, 0.537], ["Pb", "2a", 0, 0, 0], ["Zn", "4i", 0.3268, 0, 0.0237], ["S", "4i", 0.2115, 0, 0.1704], ["S", "4i", 0.4702, 0, 0.2504]], "relaxed_in": "r²SCAN+rVV10", "starting_structure": "a calculated one from the Alexandria database"}, "values": {"mean_charges_e": {"K": 0.82, "Pb": 1.04, "Zn": 0.9, "S": -1.12}, "mean_basin_volumes_Å3": {"K": 21.8, "Pb": 23.5, "Zn": 13.0, "S": 31.6}}, "ground_state": {"method": "r²SCAN+rVV10", "program": "our DFT code", "energy_above_hull_meV_per_atom": 30, "magnetic_order": "none"}, "run_times": {"this_property": ["Our DFT code, r²SCAN+rVV10 single point with Bader charges (9 atoms, 200 k-points): 16 s on 16 vCPUs (Intel Xeon)."]}}